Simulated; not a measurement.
{"formula": "CuNb2O6", "space_group": "Pbcn", "property": "phonon spectrum", "method": {"name": "harmonic phonons by finite displacements in r²SCAN", "program": "The DFT code for the forces and phonopy 4.13 for the interpolation, with our own scripts for the force constants and sums", "known_error": "In our tests of r²SCAN on magnetic insulators, mostly with a U, the highest optical frequency at Γ, without any longitudinal shift, was typically 1% from the measured one and at worst 35% (17 crystals), and the entropy, which lacks the spins' part, up to 22% too low (4)."}, "notes": ["The force constants are from frozen waves at 12 distinct wavevectors, on a superlattice that is at least 11 Å across.", "The LO–TO splitting is from Born charges and ε∞ found by perturbation theory with PBEsol+U, on the crystal as relaxed in PBEsol+U, with a U of 7 eV on Cu, so the longitudinal modes and the highest frequency are less sure than the rest.", "The optical frequencies at Γ are without the shift of the longitudinal modes.", "The sums over the modes are given whether or not the crystal survives to each temperature, and leave out anharmonicity, thermal expansion and the spins' part.", "An instability between the calculated wavevectors could be missed, as could a weak one to a uniform strain.", "The Debye temperature is that of a Debye spectrum with the same mean frequency, and can lie far from the usual one, which rests on the sound waves.", "The dispersion's lines are in the reciprocal axes of the conventional cell, and run from Γ up to the wave that doubles the primitive cell. A point with * is interpolated, which is least sure for the lowest branches, and can make a real mode imaginary. At ζ = 0 the longitudinal modes have their shift for that direction. Only the lowest and the highest modes are listed, and … stands for the rest.", "Wavevectors q are in the reciprocal axes of the conventional cell.", "The remaining notes are on the crystal's structure and ground state.", "r²SCAN can choose the wrong magnetic order, or give one to a crystal that really has none."], "caution": "The crystal's structure or ground state is in some doubt; see the notes after the results.", "structure": {"cell": {"a": 14.132, "b": 5.605, "c": 5.138}, "sites": [["Cu", "4c", 0, 0.1693, 0.25], ["Nb", "8d", 0.1594, 0.3152, 0.7106], ["O", "8d", 0.0843, 0.0901, 0.8448], ["O", "8d", 0.0919, 0.399, 0.3917], ["O", "8d", 0.2408, 0.3688, 0.0366]], "relaxed_in": "r²SCAN", "starting_structure": "a measured one from the Crystallography Open Database"}, "values": {"has_imaginary_modes": false, "highest_frequency_cm-1": 908, "optical_frequencies_at_gamma_cm-1": [64, 74, 92, 94, 118, 123, 123, 127, 130, 130, 132, 144, 147, 151, 153, 162, 166, 169, 174, 175, 181, 191, 193, 197, 201, 207, 215, 220, 226, 227, 229, 231, 237, 243, 249, 254, 254, 258, 261, 263, 273, 276, 282, 287, 287, 294, 299, 303, 305, 306, 309, 311, 325, 330, 339, 340, 341, 345, 363, 375, 387, 394, 398, 404, 405, 407, 415, 420, 434, 440, 452, 455, 456, 466, 472, 483, 492, 493, 499, 500, 504, 506, 515, 524, 558, 566, 583, 589, 607, 621, 623, 643, 676, 682, 684, 706, 818, 823, 834, 836, 844, 850, 875, 898, 899], "highest_longitudinal_frequency_at_gamma_cm-1": 908, "frequencies_at_zone_boundary_cm-1": {"q = (1/2, 0, 0)": [36, 36, 43, 43, 75, 75, 112, 112, 115, 115, 129, 129, 132, 132, 151, 151, 151, 151, 163, 163, 168, 168, 188, 188, 189, 189, 199, 199, 206, 206, 228, 228, 233, 233, 238, 238, 241, 241, 254, 254, 256, 256, 273, 273, 288, 288, 294, 294, 296, 296, 298, 298, 305, 305, 319, 319, 336, 336, 347, 347, 347, 347, 390, 390, 390, 390, 405, 405, 410, 410, 429, 429, 444, 444, 455, 455, 471, 471, 495, 495, 498, 498, 505, 505, 508, 508, 562, 562, 577, 577, 601, 601, 617, 617, 659, 659, 698, 698, 818, 818, 827, 827, 842, 842, 875, 875, 898, 898], "q = (0, 1/2, 0)": [90, 90, 101, 101, 103, 103, 109, 109, 124, 124, 130, 130, 137, 137, 144, 144, 153, 153, 174, 174, 180, 180, 195, 195, 209, 209, 212, 212, 220, 220, 227, 227, 234, 234, 238, 238, 257, 257, 261, 261, 265, 265, 266, 266, 275, 275, 289, 289, 291, 291, 303, 303, 319, 319, 321, 321, 336, 336, 347, 347, 369, 369, 388, 388, 396, 396, 406, 406, 407, 407, 428, 428, 437, 437, 446, 446, 450, 450, 488, 488, 500, 500, 510, 510, 516, 516, 544, 544, 588, 588, 614, 614, 624, 624, 646, 646, 696, 696, 732, 732, 815, 815, 865, 865, 889, 889, 895, 895], "q = (0, 0, 1/2)": [92, 92, 96, 96, 96, 96, 102, 102, 116, 116, 120, 120, 133, 133, 147, 147, 157, 157, 167, 167, 175, 175, 187, 187, 194, 194, 207, 207, 219, 219, 225, 225, 234, 234, 240, 240, 243, 243, 260, 260, 272, 272, 275, 275, 285, 285, 285, 285, 298, 298, 309, 309, 325, 325, 330, 330, 345, 345, 356, 356, 358, 358, 371, 371, 384, 384, 388, 388, 406, 406, 420, 420, 429, 429, 446, 446, 471, 471, 485, 485, 492, 492, 500, 500, 526, 526, 563, 563, 569, 569, 609, 609, 650, 650, 680, 680, 712, 712, 732, 732, 834, 834, 850, 850, 870, 870, 881, 881], "q = (1/2, 0, 1/2)": [93, 93, 93, 93, 103, 103, 103, 103, 117, 117, 117, 117, 133, 133, 133, 133, 169, 169, 169, 169, 179, 179, 179, 179, 203, 203, 203, 203, 219, 219, 219, 219, 234, 234, 234, 234, 256, 256, 256, 256, 273, 273, 273, 273, 285, 285, 285, 285, 304, 304, 304, 304, 326, 326, 326, 326, 350, 350, 350, 350, 366, 366, 366, 366, 385, 385, 385, 385, 411, 411, 411, 411, 439, 439, 439, 439, 477, 477, 477, 477, 498, 498, 498, 498, 536, 536, 536, 536, 597, 597, 597, 597, 661, 661, 661, 661, 725, 725, 725, 725, 841, 841, 841, 841, 877, 877, 877, 877], "q = (1/2, 1/2, 0)": [94, 94, 96, 96, 101, 101, 120, 120, 120, 120, 130, 130, 134, 134, 141, 141, 160, 160, 170, 170, 183, 183, 193, 193, 205, 205, 213, 213, 224, 224, 229, 229, 236, 236, 236, 236, 255, 255, 261, 261, 262, 262, 273, 273, 277, 277, 281, 281, 289, 289, 303, 303, 321, 321, 327, 327, 334, 334, 343, 343, 370, 370, 390, 390, 398, 398, 402, 402, 408, 408, 425, 425, 441, 441, 448, 448, 454, 454, 477, 477, 507, 507, 508, 508, 516, 516, 540, 540, 597, 597, 608, 608, 633, 633, 636, 636, 701, 701, 730, 730, 815, 815, 865, 865, 891, 891, 893, 893], "q = (0, 1/2, 1/2)": [107, 107, 107, 107, 120, 120, 120, 120, 131, 131, 131, 131, 150, 150, 150, 150, 158, 158, 158, 158, 184, 184, 184, 184, 202, 202, 202, 202, 231, 231, 231, 231, 247, 247, 247, 247, 262, 262, 262, 262, 274, 274, 274, 274, 284, 284, 284, 284, 307, 307, 307, 307, 327, 327, 327, 327, 346, 346, 346, 346, 371, 371, 371, 371, 392, 392, 392, 392, 430, 430, 430, 430, 436, 436, 436, 436, 460, 460, 460, 460, 469, 469, 469, 469, 540, 540, 540, 540, 581, 581, 581, 581, 680, 680, 680, 680, 708, 708, 708, 708, 836, 836, 836, 836, 883, 883, 883, 883], "q = (1/2, 1/2, 1/2)": [107, 107, 107, 107, 120, 120, 120, 120, 131, 131, 131, 131, 147, 147, 147, 147, 161, 161, 161, 161, 183, 183, 183, 183, 202, 202, 202, 202, 235, 235, 235, 235, 248, 248, 248, 248, 258, 258, 258, 258, 272, 272, 272, 272, 286, 286, 286, 286, 308, 308, 308, 308, 330, 330, 330, 330, 342, 342, 342, 342, 372, 372, 372, 372, 392, 392, 392, 392, 429, 429, 429, 429, 436, 436, 436, 436, 460, 460, 460, 460, 470, 470, 470, 470, 538, 538, 538, 538, 582, 582, 582, 582, 679, 679, 679, 679, 709, 709, 709, 709, 836, 836, 836, 836, 882, 882, 882, 882]}, "dispersion_cm-1": {"(ζ, 0, 0)": {"ζ = 0": [0, 0, 0, 64, 74, 92, 96, 118, 123, 123, 127, 130, 130, 133, 144, 151, 153, "…", 844, 875, 879, 898, 899], "ζ = 1/4*": [19, 22, 33, 59, 62, 100, 103, 103, 121, 125, 125, 130, 131, 132, 147, "…", 844, 875, 877, 898, 899], "ζ = 1/2": [36, 36, 43, 43, 75, 75, 112, 112, 115, 115, 129, 129, 132, 132, 151, 151, 151, 151, 163, 163, 168, 168, 188, 188, 189, 189, 199, 199, 206, 206, "…", 817, 817, 827, 827, 842, 842, 875, 875, 899, 899]}, "(0, ζ, 0)": {"ζ = 0": [0, 0, 0, 64, 74, 92, 95, 118, 123, 123, 127, 130, 133, 139, 144, 147, 151, "…", 850, 875, 898, 899, 908], "ζ = 1/4*": [51, 54, 80, 81, 91, 99, 101, 120, 123, 125, 129, 131, 137, 139, 148, "…", 867, 875, 893, 896, 904], "ζ = 1/2": [90, 90, 101, 101, 103, 103, 109, 109, 124, 124, 130, 130, 137, 137, 144, 144, 153, 153, 174, 174, 180, 180, 195, 195, 209, 209, 212, 212, 220, 220, "…", 732, 732, 815, 815, 865, 865, 889, 889, 895, 895]}, "(0, 0, ζ)": {"ζ = 0": [0, 0, 0, 64, 74, 92, 95, 118, 123, 123, 127, 130, 130, 133, 144, 147, 151, "…", 844, 850, 889, 898, 899], "ζ = 1/4": [53, 55, 83, 87, 88, 97, 101, 119, 120, 122, 125, 131, 133, 139, 144, "…", 849, 858, 873, 889, 898], "ζ = 1/2": [92, 92, 96, 96, 97, 97, 102, 102, 116, 116, 120, 120, 133, 133, 147, 147, 157, 157, 167, 167, 175, 175, 187, 187, 194, 194, 207, 207, 219, 219, "…", 732, 732, 834, 834, 850, 850, 870, 870, 881, 881]}}, "density_of_states": {"bin_width_cm-1": 50, "percent_of_modes": [0, 3, 11, 10, 10, 12, 9, 7, 8, 6, 4, 3, 2, 3, 2, 0, 3, 5, 0]}, "mean_frequency_cm-1": 373, "mean_frequency_by_element_cm-1": {"Cu": 199, "Nb": 247, "O": 444}, "debye_temperature_of_the_mean_frequency_K": 715, "widest_gap_cm-1": 0, "zero_point_energy_meV_per_atom": 69.4, "vibrational_free_energy_meV_per_atom": {"50 K": 69, "100 K": 68, "200 K": 60, "298 K": 45, "600 K": -38, "1000 K": -203}, "vibrational_entropy_J_per_K_mol_atoms": {"50 K": 0.9, "100 K": 4.0, "200 K": 11.7, "298 K": 18.4, "600 K": 33.2, "1000 K": 45.3}, "isochoric_heat_capacity_J_per_K_mol_atoms": {"50 K": 2.3, "100 K": 7.4, "200 K": 14.9, "298 K": 18.8, "600 K": 23.0, "1000 K": 24.2}, "isochoric_specific_heat_at_298_K_J_per_g_K": 0.49, "mean_on_site_force_constant_N_per_m": {"Cu": 186, "Nb": 494, "O": 226}, "rms_displacement_along_one_axis_at_298_K_Å": {"Cu": 0.076, "Nb": 0.062, "O": 0.08}, "rms_displacement_along_one_axis_at_0_K_Å": {"Cu": 0.041, "Nb": 0.033, "O": 0.055}, "rms_displacement_by_axis_at_298_K_Å": {"Cu": {"a": 0.073, "b": 0.064, "c": 0.089}, "Nb": {"a": 0.063, "b": 0.061, "c": 0.062}, "O": {"a": 0.079, "b": 0.077, "c": 0.082}}}, "ground_state": {"method": "r²SCAN", "program": "dft", "energy_above_hull_meV_per_atom": 6, "magnetic_order": "antiferromagnetic"}, "notes_on_the_results": {"notes": ["The zone's boundary is listed only where a wave doubles the cell. The softest mode there has 57% of its kinetic energy on Nb, 29% on O and 14% on Cu, and moves the atoms mostly along c.", "The spectrum has no gap wider than 6 cm⁻¹.", "The forces are those of its calculated antiferromagnetic order at 0 K.", "The remaining notes are on the crystal's structure and ground state.", "Without a U, the gap in r²SCAN of a compound with moments on an open d shell can be several times too narrow."]}, "run_times": {"this_property": ["r²SCAN single point, 127 runs (spin-polarised): from 44 s (36 atoms, 64 k-points) to 2.7 min (72 atoms, 32 k-points) on 16 vCPUs (AMD EPYC), summing to 4.0 h.", "r²SCAN single point, 56 runs (144 atoms, 16 k-points, spin-polarised): 3.9 to 11 min each on 16 vCPUs, summing to 5.6 h.", "PBEsol+U single point, 2 runs (36 atoms, 24 k-points, spin-polarised): 39 to 57 s each on 4 vCPUs (AMD EPYC).", "PBEsol+U single point (36 atoms, 100 k-points, spin-polarised): 45 s on 16 vCPUs (AMD EPYC).", "PBEsol+U search for the lowest filling of the orbitals (36 atoms, 9 k-points, spin-polarised, light settings): 65 s on 4 vCPUs (AMD EPYC).", "PBEsol+U relaxation (36 atoms, 24 k-points, spin-polarised, 7 steps): 46 s on 16 vCPUs (AMD EPYC).", "PBEsol+U single point with band energies, 2 runs (36 atoms, 100 k-points, spin-polarised): 46 s (bands at 12 k-points) and 68 s (bands at 40 k-points) on 16 vCPUs (AMD EPYC).", "PBEsol+U DFPT permittivity and Born charges with their ground state (36 atoms, 40 k-points, 160-point k-mesh for the field's response in a reduced basis, spin-polarised): 10 min on 16 vCPUs (AMD EPYC).", "phonopy, phonon spectrum and thermal properties from given force constants (36 atoms): 7 s on 4 vCPUs (AMD EPYC).", "phonopy, phonon density of states from given force constants (36 atoms): 4 s on 4 vCPUs (AMD EPYC).", "phonopy, phonon dispersion from given force constants (36 atoms): 2 s on 4 vCPUs (AMD EPYC).", "Together these used 159 vCPU-hours."]}}